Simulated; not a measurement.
{"material": "amorphous In₄₈Sn₄₅Ga₇ oxide", "nominal_atomic_percent": {"Ga": 2.57, "In": 17.61, "O": 63.3, "Sn": 16.51}, "how_its_cells_were_made": "The learned potential PET-MAD-S 1.6 cooled 6 melts of about 100 atoms (starting temperature 3300 to 3900 K) at 79 to 220 K/ps, with its pressure corrected to DFT's, to 45% of their starting temperature, and then to 300 K in a few ps. VASP, in r²SCAN+rVV10 without spin, then relaxed each glass's atoms and volume at 0 K. Springs kept the hot anions from pairing. So fast a quench leaves more disorder than a real glass has, and the composition may really crystallise or unmix.", "cell": "Number 5 of 6. One cell's values scatter about the glass's.", "atoms_in_the_cell": {"Ga": 3, "In": 17, "O": 62, "Sn": 16}, "structure": {"method": "A learned potential's quench, last relaxed in r²SCAN+rVV10 by our DFT code.", "cubic_cell_side_angstrom": 10.86, "positions_angstrom": {"Ga": [[0.88, 6.55, 4.98], [6.42, 6.66, 3.77], [10.82, 1.37, 8.85]], "In": [[5.16, 9.48, 2.39], [1.82, 3.98, 0.44], [0.53, 6.78, 9.47], [7.61, 2.82, 9.75], [10.2, 1.02, 4.81], [6.23, 10.64, 10.2], [5.32, 0.2, 5.17], [7.51, 3.22, 5.03], [10.28, 3.87, 7.21], [2.97, 6.52, 2.62], [10.76, 4.01, 3.46], [2.03, 0.63, 0.27], [6.24, 8.3, 7.72], [9.6, 1.3, 1.36], [2.9, 6.01, 7.7], [8.83, 6.41, 5.74], [10.78, 9.4, 7.01]], "O": [[4.67, 6.13, 3.82], [3.56, 8.19, 1.6], [8.17, 10.74, 0.42], [5.12, 0.33, 1.08], [6.55, 1.65, 5.93], [1.4, 2.33, 9.98], [0.86, 2.35, 4.53], [0.56, 5.7, 0.32], [7.64, 5.29, 3.97], [6.26, 3.15, 3.06], [4.93, 6.59, 7.29], [7.68, 6.81, 7.54], [0.8, 5.36, 8.01], [6.75, 5.45, 0.96], [3.68, 1.21, 8.87], [6.5, 10.0, 6.67], [9.04, 10.2, 5.6], [3.1, 2.27, 1.3], [6.73, 10.52, 3.52], [2.6, 7.09, 9.45], [10.71, 0.32, 10.65], [5.77, 4.36, 5.71], [2.62, 9.8, 10.19], [4.72, 9.31, 8.83], [0.59, 8.47, 1.27], [9.54, 2.79, 8.95], [5.66, 8.92, 0.42], [0.86, 10.24, 4.94], [9.76, 10.78, 2.98], [7.45, 8.81, 9.5], [5.33, 6.73, 10.12], [1.74, 0.12, 2.34], [8.24, 4.48, 6.66], [2.57, 6.12, 5.59], [4.14, 1.28, 3.63], [3.5, 5.15, 1.13], [5.68, 2.98, 0.26], [8.39, 2.84, 0.79], [1.05, 10.83, 8.07], [0.9, 2.45, 7.42], [7.34, 7.76, 5.01], [9.76, 8.11, 3.34], [6.86, 7.9, 2.43], [10.42, 8.44, 8.91], [0.95, 5.94, 3.1], [1.84, 8.09, 3.93], [2.93, 3.86, 3.6], [9.01, 7.64, 0.38], [9.15, 2.01, 6.28], [6.88, 1.14, 8.8], [3.49, 0.04, 6.27], [3.42, 3.99, 6.92], [10.56, 7.58, 6.0], [2.27, 8.61, 7.08], [3.28, 4.3, 9.53], [4.45, 9.23, 4.34], [0.61, 2.78, 1.86], [6.35, 4.35, 9.09], [10.51, 5.05, 5.3], [8.96, 2.79, 3.5], [9.36, 10.77, 8.29], [9.5, 5.14, 2.12]], "Sn": [[7.86, 0.58, 7.07], [6.44, 5.25, 7.37], [8.2, 9.28, 3.93], [2.25, 1.97, 3.17], [3.86, 8.22, 10.47], [3.0, 10.3, 8.19], [2.65, 2.78, 8.32], [0.54, 9.46, 2.99], [2.71, 9.32, 5.27], [5.04, 2.08, 1.93], [4.98, 4.79, 10.64], [3.91, 4.66, 5.08], [7.78, 4.16, 2.18], [7.01, 7.42, 0.35], [9.3, 9.6, 10.07], [10.39, 6.83, 1.7]]}}, "density": {"method": "The volume that VASP's r²SCAN+rVV10 gave after the learned potential's quench.", "known_error": "It was 4% from the measured density (root mean square) in 45 oxide glasses and dense films.", "g_per_cm3": 6.55}, "thermal_conductivity": {"method": "Calculated by the harmonic theory of Allen and Feldman, in r²SCAN+rVV10 without spin, by our plane-wave PAW DFT code. That relaxed the cell's atoms again at its volume, to 0.003 eV/Å, and found its force constants by perturbation theory, at 500 eV and Γ. They were interpolated to 4×4×4 wavevectors, with the long-ranged forces of the Born charges. A mode's diffusivity sums its couplings to the others by the heat flux, and we gave that sum's delta function a Gaussian's standard deviation of 1.1 meV, which is four spacings of the lower half of the modes. The modes have Bose–Einstein statistics, and the structure is frozen at every temperature. Anharmonicity, the long free paths of sound waves, any electrons' heat and a film's interfaces are left out.", "known_error": "It usually reads low, and it failed its check on films. For about 55 bulk oxide glasses at room temperature, it gave a median 0.8 of the measured value, and 0.65 to 1.1 for eight in ten. About a quarter of those were measured as diffusivities, which we multiplied by our own heat capacities. For 19 oxide and nitride films the median was 0.8 too, but that range was 0.5 to 1.6, and it predicted the changes between one laboratory's films no better than assuming none. In–Zn and In–Ga–Zn oxides read 0.45 to 0.75, and no oxide of Hf or Zr could be checked. Other temperatures are nearly unchecked, and the cold values can be much lower still, as Si₃N₄'s was at 100 K.", "at_300_k_w_per_m_k": 0.799, "along_x_y_and_z_at_300_k_w_per_m_k": [0.785, 0.818, 0.796], "by_temperature_w_per_m_k": {"100 K": 0.443, "150 K": 0.586, "200 K": 0.684, "250 K": 0.752, "300 K": 0.799, "400 K": 0.857, "500 K": 0.889, "600 K": 0.908}}, "dielectric_response": {"method": "Perturbation theory in r²SCAN+rVV10 by our DFT code, on a shifted 2×2×2 mesh, with the ions' part from the harmonic modes at Γ. One soft mode can dominate that part in a cell.", "known_error": "These weren't themselves checked against measurements. In 356 oxide cells both constants were a median 2% above those of a method in VASP, whose static constant erred by about 25% against measured oxides. That one was 1.6 to 1.8 times too high for five of nine films with much La or Zr, and only 0.4 to 0.6 of the four highest measured constants, those of Nb₂O₅, SrTa₂O₆, LaLuO₃ and a bismuth borate.", "electronic_dielectric_constant": 4.24, "static_dielectric_constant": 14.9, "mean_born_charges_e": {"Ga": 3.03, "In": 3.35, "O": -2.1, "Sn": 3.99}}, "notes_on_the_results": {"remarks": ["1 of the 6 melts showed Bragg peaks at first, and ended amorphous only when cooled again, faster."]}, "run_times": ["r²SCAN+rVV10 relaxation, perturbation theory with a field and Allen–Feldman sums in our DFT code (98 atoms): 843 s on 16 vCPUs (AMD EPYC)."]}